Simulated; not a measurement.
{"formula": "La8Ir3Au3N", "space_group": "R-3m", "property": "plasma frequency and Fermi velocity", "method": {"name": "r²SCAN", "program": "The DFT code and BoltzTraP2 26.3.1", "known_error": "In our tests on 28 metals, its plasma frequencies missed the measured ones by 13% in the median and were mostly too high, most of all in the magnets Fe and FeSn, at 1.7 and 2.6 times the measured."}, "notes": ["BoltzTraP2 interpolated the bands from 3009 irreducible k-points. The sums over the Fermi surface are at 300 K, without spin–orbit coupling. The plasma frequency is Drude's, unscreened. All electrons are taken to have one mean free path λ, which isn't calculated. Correlations that make electrons heavier are left out."], "values": {"plasma_frequency_eV": 2.46, "rms_fermi_velocity_1e5_m_per_s": 3.45, "resistivity_times_mean_free_path_1e-16_ohm_m2": 31.1, "lowest_plasma_frequency_eV": 2.24, "highest_plasma_frequency_eV": 2.56, "resistivity_times_mean_free_path_along_best_axis_1e-16_ohm_m2": 30.0, "resistivity_times_mean_free_path_along_worst_axis_1e-16_ohm_m2": 33.8}, "structure": {"cell": {"a": 8.301, "c": 21.737}, "sites": [["La", "6c", 0, 0, 0.2413], ["La", "18h", 0.1553, 0.8447, 0.568], ["Ir", "9d", 0.5, 0, 0.5], ["Au", "9e", 0.5, 0, 0], ["N", "3b", 0, 0, 0.5]], "relaxed_in": "r²SCAN", "starting_structure": "a calculated one from the Alexandria database"}, "ground_state": {"method": "r²SCAN", "program": "dft", "energy_above_hull_meV_per_atom": 81, "magnetic_order": "none"}, "notes_on_the_results": {"notes": ["The plasma frequency is 2.56 eV in the ab plane and 2.24 along c, with a root mean square of 2.46. On their own k-mesh, these sums have 0.56 states per eV and atom at the Fermi level.", "The resistivity times λ is 30.0 × 10⁻¹⁶ Ω m² in the ab plane and 33.8 along c, with a harmonic mean of 31.1."]}, "run_times": {"this_property": ["r²SCAN single point with band energies, 15 runs (15 atoms, 5×5×5 k-mesh): from 23 s (bands at 32 k-points) to 99 s (bands at 753 k-points) on 16 vCPUs, summing to 17 min.", "BoltzTraP2, band interpolation and Boltzmann transport, 6 runs (15 atoms, 8 bands): from 4 s (32 irreducible k-points) to 89 s (3,009 irreducible k-points) on 4 vCPUs (AMD EPYC), summing to 2.0 min.", "Together these used 4.6 vCPU-hours."]}}